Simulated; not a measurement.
{"formula": "YCu3O4", "space_group": "Pm-3n", "property": "phonon-limited electrical resistivity", "method": {"name": "An attempt at harmonic phonons and their coupling to each spin's electrons by linear response in PBEsol, without spin–orbit coupling", "program": "dft", "known_error": "It leaves out magnons and disorder of the spins, and in our tests it gave 0.24 to 0.79 times the measured resistivities of seven magnets that are ordered at 300 K, and Fe's current a polarisation of 21%, against 77% measured in a film (arXiv:2412.20531)."}, "notes": ["It's in PBEsol since we don't run r²SCAN's linear response on magnets.", "The remaining notes are on the crystal's structure and ground state.", "r²SCAN binds monovalent Cu in oxides too weakly against divalent Cu and the metal, by about 0.1 eV for each Cu atom in our test against measurement. So it makes Cu₂O unstable against CuO and Cu, though the real one is stable.", "Without a U, r²SCAN can turn an insulating oxide or halide with moments into a metal.", "r²SCAN can give a metal moments that are too large, or that the real one lacks, and can choose the wrong order."], "caution": "The crystal's structure or ground state is in some doubt; see the notes after the results.", "structure": {"cell": {"a": 5.595}, "sites": [["Y", "2a", 0, 0, 0], ["Cu", "6c", 0.25, 0, 0.5], ["O", "8e", 0.25, 0.25, 0.25]], "relaxed_in": "r²SCAN", "starting_structure": "a calculated one from the Alexandria database"}, "values": {"resistivity_300K_microohm_cm": null}, "ground_state": {"method": "r²SCAN", "program": "dft", "energy_above_hull_meV_per_atom": 69, "magnetic_order": "antiferromagnetic"}, "notes_on_the_results": {"notes": ["No value is given. PBEsol loses its moments, so the response would be of another state than the ground state's. Either state may be the real one.", "The remaining notes are on the crystal's structure and ground state.", "In its magnetic order, a distortion shifts atoms by up to 0.02 Å, which is averaged out in the structure that is given."]}, "run_times": {"this_property": ["PBEsol single point (32 atoms, 3×3×3 k-mesh, spin-polarised): 32 s on 4 vCPUs (Intel Xeon).", "PBEsol single point (32 atoms, 7×7×7 k-mesh, spin-polarised): 35 s on 16 vCPUs (AMD EPYC).", "PBEsol relaxation, 2 runs (32 atoms): 11 s (7×7×7 k-mesh, 2 steps) and 20 s (5×5×5 k-mesh, spin-polarised, 6 steps) on 16 vCPUs (AMD EPYC).", "Together these used 20 vCPU-minutes."]}}